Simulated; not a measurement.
{"title": "The residual resistivity of Co (hcp) with P on sites of Co, 6.2 for each 100 of all its sites", "composition, at.%": {"Co": 93.8, "P": 6.2}, "the perfect crystal": "Co (hcp), P6_3/mmc (194)", "series": ["The residual resistivity of Co (hcp) with P on sites of Co", "The residual resistivity of Co (hcp) with defects, about 6 for each 100 of all the crystal's sites", "The residual resistivity of metals with P on sites of the host, about 6 for each 100 of all the crystal's sites"], "method": "The Kubo–Greenwood formula, summed by our own script on the levels and velocities of plane-wave PAW DFT in VASP 6.6.1, in PBEsol, r²SCAN and LDA, all on structures that PBEsol relaxed at 400 eV on 2×2×2 k-points. Each method has one self-consistent run on each cell, on 8 other inequivalent k-points, at 400 eV, with a Gaussian smearing of 0.1 eV and the PBE PAW datasets P and Co. The moments are collinear and began parallel, but were free to turn over, and no other magnetic order was tried. Each spin's resistivity is fitted alone, and the two are combined in parallel, as if no spin flipped. PBEsol comes first, since r²SCAN tends to overestimate metals' moments. A periodic cell conducts perfectly by itself, so each one's conductivity, as a mean over directions, was summed with an added scattering rate η of 0.1 to 0.5 eV (a Lorentzian's half width), and fitted to 1/(ρ + aη) + cη. The result is the cells' mean ρ, and the extrapolation is our own. The atoms are at rest, so it leaves out phonons, as well as grain boundaries, surfaces, spin–orbit coupling and localisation beyond the cell.", "structures found by": "Three supercells of different shapes each had 192 Co sites. In each, 12 random Co atoms were replaced by P. Each cell was shaken and relaxed on the learned potential PET-MAD, and PBEsol then relaxed its atoms and its cell. The disorder is frozen in, and wasn't annealed. We didn't calculate whether the crystal would hold so much, or would hold it in this form, so a real film may instead have other defects, clusters or a second phase.", "our tests": "We compared about 680 of our results with about 3 defects for each 100 sites, in PBEsol, with the dilute limit by another method and program, which they needn't match exactly. In hosts with ample carriers, about 530 defects with no spin gave a median of 0.99 times that limit, with four fifths between 0.78 and 1.22 times, and all between 0.3 and 2.5. Another 70 weak scatterers, whose limit is under 5 µΩ·cm, gave 0.8 to 2.3 times, and 34 that were run with spin 0.2 to 1.9. In semimetals and other hosts with few carriers, 46 gave 0.1 to 3.3 times. That leaves out the cases that we call unresolved and ten whose guests lay in another place, and no larger amount was compared. The functionals share these errors, so their spread is no bound on them.", "lab check": "This method narrowly passed its lab check on crystals. r²SCAN (or PBEsol, for three with moments) was off by a factor of 1.32 on average, where our limit for passing is 1.35, against the measured residual resistivities of 21 crystals with 2 to 26% of vacancies or solutes. It gave 0.6 to 1.3 times the measured value, but 3.5 times for one nitride whose perfect crystal is unstable. It put in the right order all ten pairs that differ only in amount, and whose measured values differ by over 20%. None had interstitials or exchanged atoms, and none was of NiAl, TiN, Ru, Mo, Rh or Ir.", "doubts": ["Its moments began parallel, and its electrons' spins never flip. Unaligned moments or spin–orbit coupling could raise the value. r²SCAN tends to overestimate metals' moments.", "Some of these results are doubtful; see the notes after them."], "results": {"PBEsol": {"the residual resistivity, in µΩ·cm": 44.9, "the same from each cell alone, µΩ·cm": [42.7, 46.6, 45.4], "the same from η of 0.2 to 0.6 eV, µΩ·cm": 47.4, "the same for each spin alone, along the starting moments and against them, as a mean over the cells with spin, µΩ·cm": [65, 140], "the same for the perfect crystal, which should give zero, µΩ·cm": 0.3, "the perfect crystal's for each spin alone, µΩ·cm": [0.3, 2.9], "states at the Fermi level, per eV and atom": 0.89, "the perfect crystal's states there": 0.84, "mean and largest size of an atom's moment, μB": [1.36, 1.6], "each cell's net moment and the sum of its atoms' moments' sizes, μB": [[260.6, 261.5], [260.8, 261.6], [260.8, 261.6]]}, "r²SCAN": {"the residual resistivity, in µΩ·cm": 61.4, "the same from each cell alone, µΩ·cm": [56.0, 61.8, 66.5], "the same from η of 0.2 to 0.6 eV, µΩ·cm": 62.9, "the same for each spin alone, along the starting moments and against them, as a mean over the cells with spin, µΩ·cm": [91, 190], "the same for the perfect crystal, which should give zero, µΩ·cm": 0.0, "the perfect crystal's for each spin alone, µΩ·cm": [0.0, 4.2], "states at the Fermi level, per eV and atom": 0.74, "the perfect crystal's states there": 0.76, "mean and largest size of an atom's moment, μB": [1.61, 1.84], "each cell's net moment and the sum of its atoms' moments' sizes, μB": [[308.9, 309.0], [309.6, 309.6], [309.8, 309.8]]}, "LDA": {"the residual resistivity, in µΩ·cm": 43.5, "the same from each cell alone, µΩ·cm": [42.2, 44.3, 44.1], "the same from η of 0.2 to 0.6 eV, µΩ·cm": 47.3, "the same for each spin alone, along the starting moments and against them, as a mean over the cells with spin, µΩ·cm": [65, 130], "the same for the perfect crystal, which should give zero, µΩ·cm": 0.6, "the perfect crystal's for each spin alone, µΩ·cm": [0.9, 2.5], "states at the Fermi level, per eV and atom": 0.93, "the perfect crystal's states there": 0.87, "mean and largest size of an atom's moment, μB": [1.29, 1.53], "each cell's net moment and the sum of its atoms' moments' sizes, μB": [[245.8, 246.7], [245.8, 246.7], [245.9, 246.8]]}}, "the methods' range, as % of their mean": 36, "the resistivity over the number of defects for each 100 of all the sites, µΩ·cm": {"PBEsol": 7.2, "r²SCAN": 9.8, "LDA": 7.0}, "each element's rough share of the states at the Fermi level within the atoms' spheres, in PBEsol, %": {"Co": 99, "P": 1}, "the relaxed cells, in PBEsol": {"density, g/cm³": 9.27, "the perfect crystal's density, g/cm³": 9.5, "swelling over the perfect crystal with as many sites, % by volume (unsure by 0.5 points or more)": -0.5, "the largest principal strain of any cell against the perfect crystal, at equal volumes, % (unsure by up to 2 points)": 0.5, "rms move of the atoms from their sites, Å": 0.07, "shortest and typical distance from an atom of the first element to the nearest of the second, Å": {"P–P": [2.64, 3.34], "P–Co": [2.23, 2.32], "Co–Co": [2.31, 2.41]}}, "the first cell": {"vectors, Å": [[11.051, 2.106, 3.957], [4.917, -0.037, -11.864], [-2.476, 12.681, 0.032]], "atoms, Å": [["P", 6.18, 3.47, -10.89], ["P", 5.14, 5.52, -6.92], ["P", 4.91, 7.21, -4.72], ["P", 2.44, 9.84, -6.87], ["P", 6.13, 0.69, -4.94], ["P", 7.38, 9.71, -3.12], ["P", 7.13, 11.38, -0.76], ["P", 2.5, 2.81, -4.96], ["P", 12.01, 6.96, -4.98], ["P", 10.06, 11.21, -0.94], ["P", 8.53, 13.35, -4.91], ["P", 3.8, 4.86, -9.1], ["Co", 4.93, 1.39, -10.87], ["Co", 6.13, 0.66, -8.89], ["Co", 1.23, 3.52, -3.0], ["Co", 2.46, 2.84, -1.02], ["Co", 7.36, 2.77, -8.88], ["Co", 4.93, 5.6, -10.93], ["Co", 6.14, 4.87, -8.9], ["Co", 3.7, 7.71, -10.87], ["Co", 4.9, 6.94, -8.88], ["Co", 3.73, 3.47, -6.89], ["Co", 4.9, 2.81, -4.93], ["Co", 3.67, 3.56, -3.02], ["Co", 4.89, 2.83, -1.01], ["Co", 3.68, 3.53, 0.99], ["Co", 9.82, 2.78, -8.89], ["Co", 2.43, 5.41, -7.28], ["Co", 3.8, 5.15, -5.13], ["Co", 2.46, 5.64, -2.97], ["Co", 3.7, 4.95, -1.0], ["Co", 2.46, 5.62, 0.98], ["Co", 8.59, 4.89, -8.89], ["Co", 1.22, 7.77, -2.93], ["Co", 2.44, 7.04, -0.97], ["Co", 6.13, 7.71, -10.86], ["Co", 7.36, 7.01, -8.89], ["Co", -0.01, 9.87, -2.92], ["Co", 1.21, 9.17, -0.96], ["Co", 4.89, 9.82, -10.82], ["Co", 6.11, 9.1, -8.87], ["Co", 3.66, 11.94, -10.84], ["Co", 4.89, 11.22, -8.86], ["Co", 6.16, 3.46, -6.91], ["Co", 7.34, 2.78, -4.93], ["Co", 6.14, 3.52, -2.94], ["Co", 7.36, 2.82, -0.98], ["Co", 6.11, 3.53, 0.99], ["Co", 12.28, 2.79, -8.88], ["Co", 6.18, 4.91, -4.91], ["Co", 4.92, 5.65, -2.97], ["Co", 6.14, 4.95, -0.98], ["Co", 4.9, 5.65, 0.99], ["Co", 11.05, 4.9, -8.9], ["Co", 3.8, 7.39, -6.76], ["Co", 3.65, 7.77, -2.91], ["Co", 4.92, 7.07, -0.98], ["Co", 3.66, 7.74, 1.01], ["Co", 9.82, 7.02, -8.89], ["Co", 3.65, 9.15, -4.95], ["Co", 2.46, 9.87, -2.95], ["Co", 3.65, 9.17, -0.95], ["Co", 2.42, 9.87, 1.03], ["Co", 8.58, 9.13, -8.87], ["Co", 1.2, 11.92, -6.9], ["Co", 2.43, 11.29, -4.9], ["Co", 1.19, 11.98, -2.93], ["Co", 2.43, 11.28, -0.95], ["Co", 1.19, 11.99, 1.03], ["Co", 7.34, 11.24, -8.86], ["Co", 2.45, 1.42, -2.97], ["Co", 3.67, 0.72, -0.99], ["Co", 7.36, 1.38, -10.88], ["Co", 6.11, 13.35, -8.86], ["Co", 8.6, 3.47, -6.91], ["Co", 9.83, 2.78, -4.93], ["Co", 8.6, 3.47, -2.95], ["Co", 9.82, 2.78, -0.98], ["Co", 8.58, 3.53, 1.0], ["Co", 9.82, 2.83, 2.98], ["Co", 7.41, 5.6, -6.91], ["Co", 8.6, 4.86, -4.93], ["Co", 7.38, 5.62, -2.94], ["Co", 8.6, 4.93, -0.98], ["Co", 7.36, 5.65, 0.99], ["Co", 8.58, 4.94, 2.97], ["Co", 6.16, 7.69, -6.91], ["Co", 7.37, 7.01, -4.92], ["Co", 6.17, 7.76, -2.91], ["Co", 7.39, 7.08, -0.97], ["Co", 6.13, 7.77, 0.99], ["Co", 7.36, 7.06, 2.96], ["Co", 4.86, 9.78, -6.9], ["Co", 6.11, 9.17, -4.94], ["Co", 4.88, 9.85, -2.94], ["Co", 6.13, 9.21, -0.97], ["Co", 4.88, 9.86, 1.02], ["Co", 11.03, 9.13, -8.87], ["Co", 3.67, 11.92, -6.89], ["Co", 4.9, 11.26, -4.9], ["Co", 3.65, 11.98, -2.92], ["Co", 4.83, 11.28, -0.94], ["Co", 3.63, 11.99, 1.03], ["Co", 9.78, 11.24, -8.84], ["Co", 4.93, 1.35, -6.92], ["Co", 4.91, 1.41, -2.96], ["Co", 3.65, 13.4, -0.95], ["Co", 4.9, 1.42, 0.99], ["Co", 8.57, 13.36, -8.85], ["Co", 11.05, 3.5, -6.91], ["Co", 12.29, 2.81, -4.93], ["Co", 11.03, 3.45, -2.95], ["Co", 12.27, 2.78, -0.99], ["Co", 11.03, 3.52, 1.0], ["Co", 1.23, 0.71, -1.0], ["Co", 9.81, 5.59, -6.92], ["Co", 11.03, 4.89, -4.92], ["Co", 9.81, 5.6, -2.94], ["Co", 11.02, 4.9, -0.97], ["Co", 9.81, 5.65, 1.0], ["Co", 0.01, 2.84, -1.0], ["Co", 8.6, 7.72, -6.91], ["Co", 9.76, 7.0, -4.93], ["Co", 8.62, 7.72, -2.95], ["Co", 9.82, 7.08, -0.99], ["Co", 8.59, 7.8, 0.95], ["Co", 9.8, 7.06, 2.95], ["Co", 7.33, 9.83, -6.88], ["Co", 8.6, 9.13, -4.95], ["Co", 8.55, 9.35, -1.09], ["Co", 7.35, 9.88, 1.02], ["Co", 8.58, 9.17, 2.97], ["Co", 6.12, 11.91, -6.89], ["Co", 7.38, 11.27, -4.86], ["Co", 6.11, 11.91, -2.89], ["Co", 6.06, 12.01, 1.1], ["Co", 7.34, 11.29, 3.0], ["Co", 7.36, 1.35, -6.92], ["Co", 6.11, 13.32, -4.89], ["Co", 7.37, 1.37, -2.95], ["Co", 6.09, 13.42, -0.95], ["Co", 7.34, 1.42, 1.01], ["Co", 6.11, 13.41, 3.04], ["Co", 13.51, 3.5, -6.89], ["Co", 3.67, 0.69, -8.89], ["Co", 13.52, 3.44, -2.97], ["Co", 3.68, 0.68, -4.94], ["Co", 12.29, 5.61, -6.92], ["Co", 13.49, 4.96, -4.9], ["Co", 12.27, 5.5, -2.89], ["Co", 11.04, 7.72, -6.94], ["Co", 11.1, 7.69, -2.96], ["Co", 1.3, 4.91, -4.99], ["Co", 11.06, 7.74, 0.98], ["Co", 1.23, 4.93, -1.02], ["Co", 9.82, 9.84, -6.89], ["Co", 11.06, 9.13, -4.96], ["Co", 9.96, 9.77, -3.01], ["Co", 11.1, 9.12, -0.99], ["Co", 9.81, 9.87, 0.98], ["Co", -0.02, 7.06, -1.0], ["Co", 8.57, 11.94, -6.89], ["Co", 9.79, 11.27, -4.87], ["Co", 8.51, 11.61, -2.53], ["Co", 8.57, 11.97, 1.02], ["Co", -1.25, 9.16, -0.98], ["Co", 9.82, 1.36, -6.92], ["Co", 7.37, 13.98, -2.94], ["Co", 8.56, 13.38, -0.91], ["Co", 7.33, 14.1, 1.05], ["Co", 8.57, 13.38, 3.0], ["Co", 14.73, 5.59, -6.95], ["Co", 4.92, 2.78, -8.88], ["Co", 13.5, 7.7, -6.91], ["Co", 12.28, 9.83, -6.92], ["Co", 2.46, 7.02, -8.93], ["Co", 12.38, 9.8, -2.96], ["Co", 2.39, 7.03, -4.89], ["Co", 11.04, 11.93, -6.87], ["Co", 12.27, 11.22, -4.92], ["Co", 11.06, 11.92, -2.93], ["Co", 1.27, 9.16, -4.92], ["Co", 9.79, 14.06, -6.87], ["Co", 11.02, 13.34, -4.91], ["Co", 9.75, 13.97, -2.96], ["Co", -0.04, 11.27, -4.92], ["Co", 9.79, 14.09, 1.04], ["Co", -0.03, 11.27, -0.95], ["Co", 13.51, 11.93, -6.87], ["Co", 3.65, 9.06, -8.81], ["Co", 12.28, 14.07, -6.87], ["Co", 2.42, 11.23, -8.87]]}, "notes_on_the_results": {"doubts": ["The methods differ by over 30%."]}, "run_times": ["relaxations with the learned potential PET-MAD, and not DFT, 4 runs (192 atoms): 23 to 75 s each on 4 vCPUs (AMD EPYC, Intel Xeon).", "PBEsol test for moments, in VASP, 4 runs (192 atoms): 2,373 to 3,995 s each on 32 vCPUs (AMD EPYC).", "PBEsol relaxation, in VASP, 8 runs (192 atoms): 992 to 13,420 s each on 32 vCPUs (AMD EPYC).", "r²SCAN single point with optical matrix elements, in VASP, 6 runs (192 atoms): 6,486 to 14,079 s each on 32 vCPUs (AMD EPYC, Intel Xeon).", "PBEsol single point with optical matrix elements, in VASP, 6 runs (192 atoms): 3,436 to 11,162 s each on 32 vCPUs (AMD EPYC, Intel Xeon).", "LDA single point with optical matrix elements, in VASP, 6 runs (192 atoms): 6,407 to 11,606 s each on 32 vCPUs (AMD EPYC)."]}